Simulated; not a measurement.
{"formula": "MgAg2Au2Ga", "space_group": "Pmc2_1", "property": "optical response and colour of a metal", "method": {"name": "r²SCAN", "program": "dft", "known_error": "In our tests on 21 metals, its reflectance near 633 nm missed the measured one by 4 percentage points in the median, but by 19 to 28 in copper, TiN and AuAl₂, and in an earlier test by 38 in VN."}, "notes": ["The spectrum is that of independent particles, without local fields or spin–orbit coupling. The free electrons' damping isn't calculated, but taken as 0.1 eV. The transitions between bands are smeared by 0.1 eV, and their lifetimes, which would smooth peaks and dips, are left out.", "A reflectance is a flat surface's at normal incidence, and the colour is that of its mirror reflection in daylight. They and ε are means over polarisations. The film is free-standing and has that mean ε, and the sunlight is AM1.5G. The sphere is far smaller than the wavelength, and a value for a range is a mean over photon energy.", "r²SCAN puts the filled d bands of Ag and Au too high, so any transitions from them begin too low, in a true metal by some tenths of an eV.", "The lowest plasmon is taken as the first energy at which ε₁ rises through zero with an ε₂ under 2, or under 5 if that zero is sharp."], "values": {"unscreened_plasma_energy_of_free_electrons_eV": 6.46, "least_unscreened_plasma_energy_over_polarisations_eV": 5.85, "polarisation_of_plasmon_and_onset": "along a", "lowest_plasmon_eV": null, "interband_onset_eV": null, "reflectance_percent": {"450 nm": 71, "550 nm": 75, "633 nm": 80, "650 nm": 80}, "permittivity_at_633_nm": {"ε1": -20, "ε2": 13}, "interband_ε2": {"0.5 eV": 116, "0.75 eV": 78, "1 eV": 48, "1.25 eV": 27, "1.5 eV": 20, "2 eV": 12, "3 eV": 6.0, "5 eV": 3.9}, "plasmonic_quality_−ε1/ε2_at_633_nm": 1.5, "colour_CIELAB": {"L*": 90, "a*": 1, "b*": 4, "C*": 4}, "sunlight_absorbed_by_an_opaque_piece_percent": 20, "daylight_through_a_10_nm_film_percent": 29, "width_of_hyperbolic_range_eV": 0.0, "absorption_of_a_small_sphere_in_water_um2_per_um3": {"400 to 700 nm": 17, "700 to 1350 nm": 2.1}, "mean_interband_ε2_from_800_to_2500_nm": 52}, "structure": {"cell": {"a": 4.589, "b": 7.884, "c": 5.831}, "sites": [["Mg", "2a", 0, 0.0041, 0], ["Ag", "2a", 0, 0.3374, 0.2597], ["Ag", "2b", 0.5, 0.4891, 0.0024], ["Au", "2a", 0, 0.3124, 0.7602], ["Au", "2b", 0.5, 0.1393, 0.2538], ["Ga", "2b", 0.5, 0.1856, 0.7231]], "relaxed_in": "r²SCAN", "starting_structure": "a calculated one from the Alexandria database"}, "ground_state": {"method": "r²SCAN", "program": "dft", "energy_above_hull_meV_per_atom": 55, "magnetic_order": "none"}, "notes_on_the_results": {"notes": ["The free electrons' plasma energy is 6.46 eV (7.5 along a, 5.9 along b and 5.9 along c). The plasmon is given for light polarised along a, where the crystal conducts best. That polarisation's ε₁ first rises through zero at 7.66 eV, but with an ε₂ of 2.5 that is too damped to count as a plasmon. With such a loss a zero counts only if its width is under a fifth of its energy, and this one's width is more than that energy. That polarisation has no plasmon up to 22 eV.", "For light polarised along a, the ε₂ of the transitions between bands is already over 1 at 0.3 eV, the lowest energy that is looked at, so no onset is given.", "At 633 nm, depending on the polarisation, it reflects 80% along a, 78% along b and 81% along c, a contrast of 3 points.", "The absorption of a small sphere of it in water has no strong, clear peak between 0.5 and 5 eV, but rises to 115 μm² per μm³ by 5 eV. The sphere's plasmon needs ε₁ near −3.5 and a small ε₂.", "From 7.54 eV to 7.88 eV, ε₁ is negative for one polarisation and positive for another. But to count as hyperbolic it has to be larger in size than ε₂ in both, and no such range is 0.05 eV wide. Within that stretch it comes nearest at 7.73 eV, where ε is 0.04 + 2.5i along a, −0.11 + 2.5i along b and 0.10 + 2.3i along c."]}, "run_times": {"this_property": ["r²SCAN single point with independent-particle optics (12 atoms, 280 k-points, 140-point k-mesh for the optics, 165 bands, k·p interpolation between the k-points): 1.8 min on 4 vCPUs (AMD EPYC)."]}}